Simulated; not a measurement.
{"formula": "Ba2YMoO6", "space_group": "P-1", "property": "surface energy and band edges", "of": {"face": "(0 1 0)", "terminations": ["half a plane of Y, with BaO2 at 1.24 Å beneath it as cut", "half a plane of Y, with BaO2 at 1.24 Å beneath it as cut"], "pattern": "1 of 2 that end so"}, "method": {"name": "r²SCAN+U (U = 2.7 eV on Mo) on a slab", "program": "dft"}, "notes": ["Those differ slightly, which adds to the error of any difference between the runs, and can by itself fail a check.", "The cut leaves half of one plane on each side, and a face that ends in a whole plane can have very different values.", "The cut breaks 19.6 Ba–O (2.87 to 3.11 Å) and 9.8 Y–O (2.23 to 2.25 Å) bonds per nm², for the two new faces together.", "The slab's two sides end in the same planes, but their atoms may lie differently, so its energy and stress are their means, and any pair of numbers has one for each.", "In the slab, the orbitals that have a U started from the crystal's own filling. The free atoms were slightly shaken. The outer ions' other fillings weren't searched, and one may lie lower.", "The slab is bare and stoichiometric. A learned potential (PET-OMat) chose its cut and starting positions, from which r²SCAN+U relaxed it.", "The remaining notes are on the crystal's structure and ground state.", "The crystal's structure is within 0.1 Å of space group C2/m.", "The gap in r²SCAN+U may be too narrow, but a U on Mo or W can also open a gap in a crystal that is really a metal.", "r²SCAN+U can choose the wrong magnetic order, or give one to a crystal that really has none.", "A U can give moments to a compound with one d electron that really has none, as it does the metal SrVO₃, and VO₂, whose ions really pair.", "With a U, an order of the d orbitals can distort a crystal far more than it really does."], "caution": "Some of these results are doubtful; see the notes after them.", "values": {"mean_surface_energy_J_per_m2": null, "ionisation_energy_eV": null, "electron_affinity_eV": null}, "structure": {"cell": {"a": 5.915, "b": 5.927, "c": 5.932, "alpha": 119.29, "beta": 119.25, "gamma": 91.13}, "sites": [["Ba", "2i", 0.249, 0.7485, 0.4977], ["Y", "1a", 0, 0, 0], ["Mo", "1e", 0.5, 0.5, 0], ["O", "2i", 0.2407, 0.7157, 0.9993], ["O", "2i", 0.2648, 0.2647, 0.5247], ["O", "2i", 0.2897, 0.2469, 0.9955]], "relaxed_in": "r²SCAN+U (U = 2.7 eV on Mo)", "starting_structure": "a calculated one from the Materials Cloud three-dimensional crystals database, as copied in the data set Massive Atomic Diversity", "slab": {"atoms": 80, "thickness_A": 19.4, "surface_cell": {"a": 5.93, "b": 10.32, "gamma": 90.8}}}, "ground_state": {"method": "r²SCAN+U", "program": "dft", "energy_above_hull_meV_per_atom": 0, "magnetic_order": "antiferromagnetic"}, "notes_on_the_results": {"notes": ["The slab, or the cell that it's set against, may not have kept the crystal's state of spins and orbitals, since the slab has under a quarter of that cell's gap. So its figures are unreliable, and none is given as a value.", "The remaining notes are on the crystal's structure and ground state.", "The crystal's relaxation began in space group Fm-3m with 10 atoms in the primitive cell, and didn't keep that symmetry.", "Against the structure on which the magnetic orders were first compared, the lowest one's relaxation strains the crystal by up to 1.5% and shifts atoms by up to 0.20 Å."], "on_the_method": {"known_error": "None applies, since it gives no value."}}, "run_times": {"this_property": ["The learned potential PET-OMat, first guess at the structure, which DFT may not use (40 atoms): 16 s on 4 vCPUs (AMD EPYC).", "The learned potential PET-OMat, screening and relaxations of candidate slabs, 5 runs: from 8 s (at most 96 atoms) to 13 min (at most 200 atoms, 11 faces) on 16 vCPUs (AMD EPYC), summing to 21 min.", "r²SCAN+U single point, 8 runs (spin-polarised, cell with vacuum): from 9.4 min (200 atoms, 9 k-points) to 63 min (120 atoms, 60 k-points) on 32 vCPUs, summing to 2.5 h.", "r²SCAN+U single point, 8 runs (spin-polarised): from 42 s (40 atoms, 60 k-points) to 6.3 min (120 atoms, 9 k-points, cell with vacuum) on 16 vCPUs (AMD EPYC), summing to 25 min.", "r²SCAN+U relaxation in a fixed cell, 6 runs (spin-polarised): from 3.7 min (40 atoms, 72 k-points, 6 steps) to 21 min (80 atoms, 12 k-points, cell with vacuum, 14 steps) on 16 vCPUs (AMD EPYC), summing to 58 min.", "r²SCAN+U relaxation in a fixed cell, 4 runs (spin-polarised, cell with vacuum): from 8.9 min (200 atoms, 4 k-points, 7 steps) to 23 min (80 atoms, 28 k-points, 9 steps) on 32 vCPUs (AMD EPYC), summing to 57 min.", "r²SCAN+U single point with band energies, 2 runs (200 atoms, bands at 14 k-points, spin-polarised, cell with vacuum): 15 min (9 k-points) and 19 min (10 k-points) on 32 vCPUs (AMD EPYC).", "r²SCAN+U single point with band energies, 2 runs (40 atoms, bands at 1 k-point, spin-polarised): 17 s (12 k-points) and 42 s (40 k-points) on 16 vCPUs (AMD EPYC).", "HSE06 single point with band energies (40 atoms, 12 k-points, bands at 3 k-points, spin-polarised): 2.0 min on 32 vCPUs (AMD EPYC).", "PBEsol+U single point, 2 runs (40 atoms, 6 k-points, spin-polarised): 23 s each on 4 vCPUs (AMD EPYC).", "PBEsol+U search for the lowest filling of the orbitals (40 atoms, 6 k-points, spin-polarised, light settings): 8.2 min on 4 vCPUs (AMD EPYC).", "HSE06 single point with band energies (40 atoms, 12 k-points, bands at 3 k-points, spin-polarised): 11 min on 32 vCPUs (AMD EPYC).", "HSE06 single point (120 atoms, 4 k-points, spin-polarised, cell with vacuum): 11 h on 32 vCPUs (Intel Xeon).", "r²SCAN+U relaxation in a fixed cell (80 atoms, 12 k-points, spin-polarised, cell with vacuum, 13 steps): 2.8 h on 16 vCPUs (AMD EPYC).", "HSE06 single point, with its SCF unconverged, 2 runs (120 atoms, 3 k-points, spin-polarised, cell with vacuum): 67 min to 2.9 h each on 32 vCPUs (Intel Xeon).", "Together these used 677 vCPU-hours.", "These runs were for 5 cuts of its faces together."]}}